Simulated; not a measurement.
{"formula": "ZrTa2N4", "space_group": "Cmcm", "property": "orbital make-up of the electronic states", "method": {"name": "r²SCAN, with Löwdin's projections of the states", "program": "our DFT code", "known_error": "In our tests on 61 crystals, our DFT code and VASP agreed within 0.05 eV on a centre and 1 point on a share nine times in ten, but another choice of orbitals often changes a share by 10 to 60% of itself, and typically moves a centre by 0.1 eV, or by 0.3 for an early metal's d and 0.7 for a metal's p."}, "notes": ["Our DFT code projects the states on free atoms' orbitals, made orthogonal by Löwdin's method, and our own script averages over energy, so counts and shares are approximate.", "A shell's centre is the mean energy of the middle 80% of its filled states, over all its element's atoms, and its marks are the means around their 10% and 90% points. Its count includes its share of the bonds, so a formally empty shell has one too.", "What a shell has below the lowest energy that is counted, as in the 2s bands of N, O and F, is left out, so its count can be short.", "Energies are from the Fermi level, and states are counted down to −12 eV. A shell may have gaps between its marks, so its centre is a mean and needn't be a level. Weight in a distant band can pull a mark far out, and the centre too.", "Densities of states are of both spins, and are converged to about 5%, except beside narrow peaks and in dips. Those at the Fermi level are averaged over about 0.1 eV, so beside a steep edge they take in its tail.", "The rest of the states lies in shells that aren't named, such as most elements' outer s, or in no orbital, as between the atoms. Most metals' empty p shells aren't projected on, so their neighbours' counts and shares take in part of that weight.", "These states are calculated without spin–orbit coupling, which would split Ta 5d."], "values": {"filled_shells": {"Zr 4d": {"electrons_per_atom": 2.1, "centre_eV": -5.31, "lower_mark_eV": -7.6, "upper_mark_eV": -1.6}, "Ta 5d": {"electrons_per_atom": 2.9, "centre_eV": -5.39, "lower_mark_eV": -7.9, "upper_mark_eV": -0.8}, "N 2p": {"electrons_per_atom": 4.2, "centre_eV": -5.45, "lower_mark_eV": -7.7, "upper_mark_eV": -3.3}}, "states_at_the_fermi_level_per_eV_per_atom": 0.43, "mean_states_per_eV_per_atom_in_ranges_from_the_fermi_level": {"−1.5 to 0 eV": 0.14, "−0.3 to 0 eV": 0.32, "0 to 0.3 eV": 0.46, "0 to 1.5 eV": 0.49}, "shares_at_the_fermi_level_percent": {"Ta 5d": 59, "N 2p": 22, "Zr 4d": 15, "the rest": 4}, "states_at_the_fermi_level_per_eV_per_atom_of_its_element": {"Zr 4d": 0.46, "Ta 5d": 0.89, "N 2p": 0.16}}, "structure": {"cell": {"a": 3.027, "b": 10.075, "c": 10.265}, "sites": [["Zr", "4c", 0, 0.1244, 0.25], ["Ta", "8f", 0, 0.3717, 0.0717], ["N", "4a", 0, 0, 0], ["N", "4c", 0, 0.4628, 0.25], ["N", "8f", 0, 0.2738, 0.6183]], "relaxed_in": "r²SCAN", "starting_structure": "a calculated one from the Alexandria database"}, "ground_state": {"method": "r²SCAN", "program": "our DFT code", "energy_above_hull_meV_per_atom": 35, "magnetic_order": "none"}, "notes_on_the_results": {"notes": ["Within 1.5 eV of the Fermi level the density of states, per eV and atom and averaged over about 0.1 eV, is highest (0.61) at +1.40 eV. Within 1.5 eV of the Fermi level it is lowest (0.058) at −1.15 eV."]}, "run_times": {"this_property": ["Our DFT code, r²SCAN single point with density of states (14 atoms, 576 k-points, 3,703-point k-mesh for the density of states): 42 s on 16 vCPUs (AMD EPYC)."]}}